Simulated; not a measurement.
{"formula": "Ba3Sr3Sb2N2", "space_group": "P6_3/mmc", "property": "point defect", "of": {"defect": "Mn on Sr's site"}, "method": {"name": "HSE06 supercell at one k-point, with the atoms held where r²SCAN+rVV10 left them after a search in PBEsol, and corrected for its size", "program": "VASP 6.6.1, with our DFT code for the band gap and the permittivities, and pydefect 0.10.1 for the correction", "known_error": "Twelve levels of V to Ni in five semiconductors, none an oxide or halide, lay 0.2 eV too near the valence band on average and up to 0.75."}, "notes": ["Charges from +3 to −3 were calculated, in a supercell of 60 atoms whose images lie 12.6 Å apart. There, at one mean-value k-point, away from Γ, VASP relaxed 37 defect structures with PBEsol, and then, with r²SCAN+rVV10, the best at each charge that the defect held. A relaxation stops, often at its first step in the second functional, once it is predicted to gain under 4 meV more in the first or 8 meV in the second, and that gain is counted. One that runs out of steps may have up to 50 meV left. The size correction (after Kumagai and Oba) uses a static permittivity of 28 to 36 by axis.", "The remaining notes are on the crystal's structure and ground state.", "Without spin–orbit coupling, a narrow gap in r²SCAN+rVV10 of a compound of Sb, Te, Hg or Tl can be too wide as well as too narrow."], "caution": "Some of these results are doubtful; see the notes after them.", "values": {"stable_charges": null, "transition_levels": null}, "structure": {"cell": {"a": 7.428, "c": 12.553}, "sites": [["Ba", "6h", 0.8277, 0.6554, 0.25], ["Sr", "6g", 0.5, 0, 0], ["Sb", "2a", 0, 0, 0], ["Sb", "2c", "1/3", "2/3", 0.25], ["N", "4f", "1/3", "2/3", 0.6147]], "relaxed_in": "r²SCAN+rVV10", "starting_structure": "a calculated one from the Materials Project"}, "ground_state": {"method": "r²SCAN+rVV10", "program": "our DFT code", "energy_above_hull_meV_per_atom": 12, "magnetic_order": "none"}, "notes_on_the_results": {"notes": ["VASP then ran HSE06 on seven of the defect's structures and on the perfect cell, with the atoms held. Those are the states that were stable in r²SCAN or might become so, with any other spin that lay lowest in PBEsol but that neither of the two could hold, and the hybrid hasn't tested any other charge. The valence-band top is the perfect cell's highest level, moved by r²SCAN's step from its k-point to the true top, and the gap of 1.3 eV is HSE06's by our DFT code. These values leave out spin–orbit coupling, which narrows the ground state's gap by 0.06 eV.", "Its levels in HSE06 aren't settled, since not every run finished soundly.", "Counting from the valence-band top, the study from r²SCAN+rVV10's energies, in the same gap, has (+2/+1) at 0.07 eV; (+1/0) at 0.15 eV.", "These further numbers aren't settled. By HSE06's own states, at +3, +2, +1, 0, −1 and −3, the charge is 0 throughout the gap."]}, "run_times": {"this_property": ["Our DFT code, r²SCAN single point, 2 runs (20 atoms): 14 s (18 k-points) and 14 s (75 k-points) on 4 vCPUs (Intel Xeon 6975P-C).", "Our DFT code, r²SCAN single point with band energies, 2 runs (20 atoms, 75 k-points): 14 s (bands at 3 k-points) and 87 s (bands at 48 k-points) on 4 vCPUs (Intel Xeon).", "Our DFT code, HSE06 single point with band energies (20 atoms, 48 k-points, bands at 2 k-points): 4.2 min on 32 vCPUs (Intel Xeon).", "Our DFT code, r²SCAN single point with band energies (20 atoms, 48 k-points, bands at 4 k-points): 29 s on 4 vCPUs (Intel Xeon).", "Our DFT code, r²SCAN DFPT Γ-point phonons, permittivity and Born charges with their ground state (20 atoms, 75 k-points, further k-points of its own for the field's response): 6.2 min on 16 vCPUs (Intel Xeon).", "pydefect, finite-size charge corrections, 45 runs: 2 to 4 s each on 4 vCPUs, summing to 1.8 min.", "Its runs, timed or not, include those on the perfect crystal, and the semilocal search for the defect's structures."]}}